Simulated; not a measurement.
{"formula": "CsNaPbS2", "space_group": "C2/m", "property": "Bader charges", "method": {"name": "r²SCAN+rVV10, with Bader's analysis of the density", "program": "our DFT code", "known_error": "In our tests on over 100 crystals, our DFT code's and VASP's mean charges of an element differed by 0.01 e in the median, and by about 0.3 e at most, in perchlorates, where our DFT code's match a calculation with all the electrons."}, "notes": ["A Bader charge is not an oxidation state: in a salt it's usually smaller, and in an alloy it also counts how the atoms share the space.", "Our own script averages the atoms' charges, and gives any maximum of the density on a bond between two like atoms of a non-metal or metalloid to those atoms.", "The values leave out spin–orbit coupling.", "The remaining notes are on the crystal's structure and ground state.", "The gap in r²SCAN+rVV10 is typically 20 to 30% too narrow, by our tests.", "With spin–orbit coupling a gap in r²SCAN+rVV10 is usually too narrow, so it needn't be nearer the real one than the gap without."], "values": {"mean_charges_e": {"Cs": 0.79, "Na": 0.82, "Pb": 0.89, "S": -1.26}, "mean_basin_volumes_Å3": {"Cs": 41.5, "Na": 9.1, "Pb": 32.7, "S": 38.9}}, "structure": {"cell": {"a": 14.846, "b": 4.681, "c": 9.624, "beta": 94.09}, "sites": [["Cs", "4i", 0.1657, 0, 0.1751], ["Na", "4i", 0.1903, 0, 0.5632], ["Pb", "4i", 0.4487, 0, 0.2863], ["S", "4i", 0.1414, 0, 0.8222], ["S", "4i", 0.3727, 0, 0.5303]], "relaxed_in": "r²SCAN+rVV10", "starting_structure": "a calculated one from the Alexandria database"}, "ground_state": {"method": "r²SCAN+rVV10", "program": "our DFT code", "energy_above_hull_meV_per_atom": 46, "magnetic_order": "none"}, "notes_on_the_results": {"notes": ["The basins leave out 3% of the cell, where the density is under 0.001 electrons per bohr³."]}, "run_times": {"this_property": ["Our DFT code, r²SCAN+rVV10 single point with Bader charges (10 atoms, 120 k-points): 8 s on 16 vCPUs (Intel Xeon)."]}}